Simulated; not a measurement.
{"formula": "NbWS4", "space_group": "Pm", "property": "relaxed structure and formation energy", "method": {"name": "r²SCAN+rVV10", "program": "dft", "known_error": "On layered crystals in our tests, it missed measured formation enthalpies by 0.08 eV per atom and volumes by 1.9% on average. Its competing phases and elements may have used any of our builds. Put on one zero, their energies agreed within 0.13 meV per atom in nine of ten, but about one magnetic run in fifty ended in another state."}, "notes": ["A learned potential took the relaxation's first steps, and DFT finished it. No distortion of lower symmetry was looked for, except any that an order of spins or orbitals brings, so the crystal may be unstable against one.", "The values with spin–orbit coupling rest on a further run, with no atom moved. All the others leave it out.", "The hull is built from a list of measured and predicted phases of these elements, in the same method. Most of those were relaxed by a learned potential and then loosely by DFT, which in a few left the potential's cell as it was.", "In our tests the cohesive energies of 22 transition metals missed by 0.4 eV per atom on average, and a compound carries its elements' errors in proportion.", "The states at the Fermi level are averaged over about 0.1 eV.", "A label such as S1 counts that element's sites, in the structure's order.", "The formation energy is relative to bcc Nb, bcc W and orthorhombic S₈.", "Our list of phases has no other structure of this formula, so none was compared."], "values": {"formation_energy_eV_per_atom": -1.057, "energy_above_hull_meV_per_atom": 14, "cohesive_energy_eV_per_atom": 5.64, "band_gap_eV": 0.0, "states_at_fermi_level_per_eV_per_atom": 0.36, "unenhanced_sommerfeld_coefficient_mJ_per_K2_per_mol_of_atoms": 0.85, "density_g_per_cm3": 6.0, "volume_Å3_per_atom": 18.69, "magnetic_order": "none", "formation_energy_with_spin_orbit_eV_per_atom": -1.048, "band_gap_with_spin_orbit_eV": 0.0, "states_at_fermi_level_with_spin_orbit_per_eV_per_atom": 0.38, "dimensions_of_bonding": 2, "is_polar": true, "nearest_neighbours_Å": {"W–S": 2.41, "Nb–S": 2.45}, "neighbours": {"Nb": "6 S (4 at 2.45 and 2 at 2.48 Å), 4 W (2 at 3.22 and 2 at 3.32 Å) and 2 Nb at 3.26 Å [NbS₆ trigonal prism]", "W": "6 S (2 at 2.41 and 4 at 2.42 Å), 4 Nb (2 at 3.22 and 2 at 3.32 Å) and 2 W at 3.26 Å [WS₆ trigonal prism]", "S1": "2 W at 2.42 Å and 1 Nb at 2.48 Å", "S2": "2 W at 2.42 Å and 1 Nb at 2.48 Å", "S3": "1 W at 2.41 Å and 2 Nb at 2.45 Å", "S4": "1 W at 2.41 Å and 2 Nb at 2.45 Å"}, "lowest_mixture_of_other_formulas": [{"formula": "NbS2", "space_group": "P6_3/mmc", "share_of_atoms": 0.5, "formation_energy_eV_per_atom": -1.225, "structure_is_from": "the Materials Project"}, {"formula": "WS2", "space_group": "P6_3/mmc", "share_of_atoms": 0.5, "formation_energy_eV_per_atom": -0.916, "structure_is_from": "the Materials Project"}], "energy_above_that_mixture_meV_per_atom": 14}, "structure": {"cell": {"a": 5.662, "b": 3.26, "c": 6.361, "beta": 107.26}, "sites": [["Nb", "1a", 0, 0, 0], ["W", "1b", 0.4893, 0.5, -0.0003], ["S", "1a", 0.5717, 0, 0.7486], ["S", "1a", 0.7389, 0, 0.2506], ["S", "1b", 0.08, 0.5, 0.7417], ["S", "1b", 0.252, 0.5, 0.2571]], "relaxed_in": "r²SCAN+rVV10", "before_relaxation": {"source": "a calculated one, made by putting other elements into a structure from the Materials Project or the Crystallography Open Database and relaxing it with the learned potential PET-OMat", "space_group": "Pm", "cell": {"a": 5.672, "b": 3.269, "c": 7.029, "beta": 105.57}, "sites": [["Nb", "1a", 0, 0, 0], ["W", "1b", 0.4946, 0.5, 0], ["S", "1a", 0.5822, 0, 0.7718], ["S", "1a", 0.7339, 0, 0.2284], ["S", "1b", 0.094, 0.5, 0.7665], ["S", "1b", 0.2491, 0.5, 0.2336]]}}, "notes_on_the_results": {"notes": ["Through its 6 S, Nb shares edges with 2 Nb and 4 W. Through its 6 S, W shares edges with 4 Nb and 2 W.", "The strongest bonds, judged by their lengths, form layers, and the shortest contact between those is S–S at 3.50 Å.", "No lower state came from starting with parallel or opposed spins. The relaxation ended with a net 0.06 μB in its cell of 6 atoms, which counts as only a trace, so the final run had no spin."]}, "run_times": {"relaxation_and_ground_state": ["r²SCAN+rVV10 single point, 9 runs: from 8 s (6 atoms, 280 k-points, spin-polarised, light settings) to 58 s (12 atoms, 144 k-points, spin-polarised, light settings) on 4 vCPUs, summing to 3.1 min.", "r²SCAN+rVV10 single point (12 atoms, 144 k-points, spin-polarised, light settings): 7 s on 16 vCPUs (AMD EPYC).", "r²SCAN+rVV10 relaxation, 3 runs (6 atoms): from 4 s (756 k-points, 6 steps) to 6 s (320 k-points, spin-polarised, 8 steps) on one H100 GPU, summing to 16 s.", "r²SCAN+rVV10 single point with band energies (6 atoms, 384 k-points, bands at 525 k-points): 41 s on 4 vCPUs (Intel Xeon 6975P-C).", "r²SCAN+rVV10 single point with density of states (6 atoms, 180 k-points, 1,440-point k-mesh for the density of states): 21 s on 4 vCPUs (Intel Xeon Platinum 8375C).", "r²SCAN+rVV10+SOC single point with density of states (6 atoms, 180 k-points, 1,440-point k-mesh for the density of states): 3 s on one H100 GPU.", "Together these used 18 vCPU-minutes and 19 s of an H100."]}}